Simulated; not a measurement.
{"material": "amorphous Hf₆₂Si₃₈ oxide", "family": "amorphous high-κ oxides", "design": {"base": "Hf", "second": "Si", "second_percent": 38, "third": null, "third_percent": 0, "fourth": null, "fourth_percent": 0, "nitrogen": 0}, "nominal_atomic_percent": {"Hf": 20.67, "O": 66.67, "Si": 12.67}, "method": "One cell of this glass, which learned potentials quenched from the melt and DFT then relaxed. One cell's values scatter about the glass's. Springs kept the hot anions from pairing. So fast a quench leaves more disorder than a real glass has, and the composition may really crystallise or unmix. VASP then calculated the cells in r²SCAN+rVV10 at one k-point, without spin. A cell counts as relaxed if no force is over 0.15 eV/Å. A learned potential proposes how the ions follow a strain or a field, and directions in which it slides are pinned. That can leave one cell's modulus a fifth too high. The moduli are Voigt's averages, an upper bound. Neighbours are counted within 1.32 times the cation's usual distance to its three nearest anions, and their means are over the cations. The mean bond length averages each kind of bond's median. The formation energy is from the elements' crystals and molecules, whose runs had their own cutoff and k-meshes, with no correction. The electrons' responses are plain r²SCAN's. The spectrum is of independent electrons on a finer mesh, with the empty bands raised by HSE06's shift. Tauc's line is fitted where α is 30,000 to 200,000 per cm, and no gap is given where it ends well below the cells' lowest transitions. The index is at 633 nm, from ε∞ in a finite field, with that spectrum's dispersion.", "check_against_measurements": {"summary": "Against measurements on dense films and bulk glasses of oxides and oxynitrides, this method's mean error, and its root-mean-square error in a change, were: density 1% low and 5% (45 cases); Young's modulus 18% low and 21% (29 cases); index 1% high and 3% (34 cases); dielectric constant κ 3% low and 37% (76 cases); Tauc gap 13% low and 23% (31 cases, and 1 with no value). Over amorphous materials of all sorts, they were 1% high and 2% for 50 bond lengths, and 1% high and 13% for 53 coordination numbers. No formation energy or thermal conductivity was compared.", "properties": {"density": {"bar": "met", "least_change_taken_as_resolved": "12%"}, "Young's modulus": {"bar": "missed, with an error in a change of 21% (23% among films), against a bar of 11% and 64% for predicting no change", "least_change_taken_as_resolved": "26%"}, "refractive index": {"bar": "missed, with an error in a change of 4.1% among films, against a bar of 3.5% and 19% for predicting no change", "least_change_taken_as_resolved": "7%"}, "dielectric constant κ": {"bar": "missed, with an error in a change of 37% (45% among films), against a bar of 15% and 90% for predicting no change", "least_change_taken_as_resolved": "57%"}, "Tauc gap": {"bar": "missed, with an error in a change of 23%, against a bar of 9% and 39% for predicting no change", "least_change_taken_as_resolved": "26%"}, "mean bond length": {"bar": "missed, with an error in a change of 2.7% among films, against a bar of 2% and 22% for predicting no change", "least_change_taken_as_resolved": "4%"}, "mean coordination number": {"bar": "missed, with an error in a change of 13% (15% among films), against a bar of 10% and 69% for predicting no change", "least_change_taken_as_resolved": "17%"}}}, "atoms_in_the_cell": {"Hf": 21, "O": 68, "Si": 13}, "density_g_per_cm3": 6.569, "youngs_modulus_gpa": 87.174, "mean_coordination": 5.382, "mean_bond_length_angstrom": 1.968, "formation_energy_ev_per_atom": -3.389, "static_dielectric_constant": 11.6, "refractive_index": 1.859, "tauc_gap_ev": 5.852, "bulk_modulus_gpa": 66.537, "shear_modulus_gpa": 34.009, "electronic_dielectric_constant": 3.375, "hse06_gap_between_levels_at_gamma_ev": 5.672, "failures": [], "structure_from_the_learned_potential": {"cubic_cell_side_angstrom": 11.063, "positions_angstrom": {"Hf": [[10.825, 4.497, 4.176], [4.141, 3.573, 8.39], [3.842, 7.21, 8.495], [8.138, 5.833, 5.529], [4.951, 5.074, 5.23], [0.562, 0.691, 0.714], [1.736, 9.486, 6.814], [7.762, 4.061, 8.338], [10.136, 4.244, 0.373], [2.506, 5.529, 0.064], [4.032, 10.207, 4.522], [2.384, 7.382, 3.459], [8.107, 1.851, 0.936], [10.385, 6.85, 7.649], [6.349, 1.946, 6.148], [10.163, 9.572, 9.622], [4.84, 2.103, 2.835], [2.762, 2.379, 5.598], [9.093, 9.916, 1.976], [0.344, 0.818, 4.209], [7.033, 4.644, 2.588]], "O": [[0.78, 4.869, 10.673], [0.973, 2.896, 5.132], [7.694, 2.11, 4.726], [10.576, 11.045, 2.639], [6.58, 5.954, 4.24], [9.029, 5.347, 3.719], [1.197, 5.784, 4.893], [10.87, 2.144, 8.235], [9.109, 8.925, 3.695], [7.479, 6.747, 10.164], [4.904, 6.928, 10.197], [6.077, 4.744, 9.35], [8.34, 2.21, 7.467], [5.028, 1.132, 4.6], [3.12, 3.095, 3.603], [3.031, 4.664, 6.415], [4.207, 0.238, 2.227], [6.352, 2.659, 1.722], [10.014, 7.339, 5.691], [8.752, 5.684, 7.62], [4.394, 2.421, 10.002], [9.453, 10.926, 8.338], [0.43, 7.89, 3.507], [5.619, 3.741, 3.812], [10.07, 2.443, 3.75], [5.41, 8.924, 5.126], [2.301, 0.59, 4.758], [0.594, 5.403, 7.406], [2.572, 8.924, 5.049], [9.884, 10.841, 0.139], [6.845, 4.383, 6.387], [9.451, 6.115, 0.815], [3.758, 6.171, 4.197], [2.33, 7.2, 6.994], [10.195, 2.215, 0.637], [8.824, 8.677, 0.327], [1.761, 10.43, 1.682], [9.836, 7.489, 9.544], [5.101, 0.076, 9.058], [0.732, 4.31, 2.434], [6.177, 5.472, 1.005], [3.645, 8.965, 2.786], [0.956, 9.722, 10.344], [1.283, 0.18, 7.607], [2.377, 6.662, 1.641], [7.779, 0.246, 2.026], [0.137, 8.726, 7.877], [4.626, 3.065, 6.293], [3.806, 10.596, 6.647], [8.557, 3.728, 1.695], [2.995, 3.776, 1.15], [8.915, 3.959, 9.916], [2.969, 9.157, 8.613], [7.44, 7.601, 6.258], [5.031, 6.637, 6.761], [3.537, 9.536, 0.102], [1.348, 1.821, 2.307], [3.335, 5.227, 9.101], [2.501, 2.415, 7.8], [9.959, 1.179, 5.909], [7.018, 1.431, 10.395], [1.476, 1.34, 10.102], [0.092, 9.87, 5.247], [5.448, 8.81, 7.757], [9.506, 3.927, 5.737], [2.291, 7.374, 10.057], [6.026, 2.476, 8.212], [6.343, 0.09, 6.8]], "Si": [[2.386, 8.996, 10.146], [5.132, 10.438, 7.596], [3.298, 10.068, 1.624], [9.189, 2.457, 5.119], [1.826, 5.746, 6.406], [1.297, 1.514, 8.519], [8.867, 7.148, 10.845], [2.02, 3.298, 2.338], [9.669, 1.266, 7.587], [6.128, 5.938, 10.512], [5.918, 7.997, 6.344], [5.67, 1.521, 9.552], [10.44, 8.525, 4.542]]}}, "structure_relaxed_by_dft": {"cubic_cell_side_angstrom": 10.955, "positions_angstrom": {"Hf": [[10.756, 4.463, 4.114], [4.134, 3.595, 8.292], [3.767, 7.188, 8.402], [8.112, 5.788, 5.513], [4.925, 5.011, 5.17], [0.53, 0.611, 0.706], [1.679, 9.427, 6.696], [7.676, 4.014, 8.295], [10.057, 4.198, 0.434], [2.486, 5.505, 0.028], [4.057, 10.114, 4.438], [2.373, 7.316, 3.42], [8.072, 1.82, 0.9], [10.371, 6.749, 7.627], [6.331, 1.917, 6.086], [9.959, 9.469, 9.541], [4.863, 2.114, 2.756], [2.778, 2.29, 5.564], [8.883, 9.808, 1.979], [0.386, 0.783, 4.1], [7.051, 4.651, 2.567]], "O": [[0.731, 4.888, 10.523], [1.014, 2.87, 5.069], [7.651, 2.051, 4.634], [10.407, 10.901, 2.583], [6.556, 5.943, 4.234], [8.976, 5.351, 3.677], [1.252, 5.735, 4.799], [10.748, 2.161, 8.198], [8.944, 8.8, 3.694], [7.359, 6.702, 9.974], [4.755, 6.876, 10.159], [5.938, 4.723, 9.234], [8.263, 2.206, 7.353], [5.011, 1.114, 4.534], [3.133, 3.063, 3.562], [3.069, 4.63, 6.351], [4.192, 0.266, 2.155], [6.32, 2.713, 1.599], [9.959, 7.219, 5.665], [8.744, 5.585, 7.602], [4.332, 2.447, 9.926], [9.314, 10.821, 8.245], [0.389, 7.77, 3.428], [5.654, 3.702, 3.768], [10.035, 2.404, 3.683], [5.42, 8.839, 5.092], [2.311, 0.526, 4.684], [0.603, 5.233, 7.295], [2.587, 8.814, 4.975], [9.653, 10.78, 0.142], [6.794, 4.338, 6.344], [9.213, 6.022, 0.867], [3.76, 6.094, 4.096], [2.23, 7.141, 6.933], [10.169, 2.191, 0.615], [8.644, 8.593, 0.31], [1.733, 10.28, 1.78], [9.777, 7.36, 9.513], [4.961, 0.082, 8.995], [0.725, 4.244, 2.348], [6.152, 5.46, 0.994], [3.709, 8.862, 2.736], [0.852, 9.666, 10.312], [1.246, 0.242, 7.467], [2.358, 6.643, 1.587], [7.607, 0.278, 2.055], [0.105, 8.68, 7.841], [4.614, 3.009, 6.225], [3.761, 10.541, 6.555], [8.571, 3.624, 1.808], [3.0, 3.749, 1.104], [8.709, 3.832, 9.95], [2.877, 9.127, 8.51], [7.417, 7.527, 6.332], [4.965, 6.572, 6.696], [3.456, 9.477, 0.072], [1.367, 1.765, 2.281], [3.255, 5.217, 8.982], [2.491, 2.425, 7.735], [9.909, 1.153, 5.841], [6.93, 1.322, 10.306], [1.497, 1.295, 10.018], [0.085, 9.736, 5.179], [5.353, 8.721, 7.72], [9.432, 3.895, 5.649], [2.174, 7.332, 9.921], [5.986, 2.441, 8.155], [6.308, 0.073, 6.776]], "Si": [[2.283, 8.947, 10.034], [5.054, 10.351, 7.539], [3.28, 9.97, 1.609], [9.136, 2.415, 5.038], [1.827, 5.66, 6.329], [1.293, 1.531, 8.447], [8.72, 7.058, 10.742], [2.039, 3.246, 2.291], [9.587, 1.259, 7.502], [6.016, 5.907, 10.402], [5.89, 7.916, 6.321], [5.58, 1.503, 9.491], [10.307, 8.395, 4.484]]}}, "run_times": ["melt and quench on the learned potential PET-MAD-S 1.6 (with VASP's single points, to correct its pressure), 6 runs (99 to 102 atoms): 5,081 to 6,735 s each on 4 vCPUs (AMD EPYC).", "r²SCAN+rVV10 relaxation in VASP, 6 runs (99 to 102 atoms): 626 to 2,358 s each on 16 vCPUs (AMD EPYC, Intel Xeon).", "r²SCAN response to a field in VASP, 4 runs (102 atoms): 1,164 to 1,713 s each on 16 vCPUs (AMD EPYC).", "r²SCAN+rVV10 force constants in VASP, 4 runs (102 atoms): 696 to 1,017 s each on 16 vCPUs (AMD EPYC).", "r²SCAN+rVV10 elastic constants in VASP, 6 runs (99 to 102 atoms): 999 to 1,406 s each on 16 vCPUs (AMD EPYC).", "HSE06 levels in VASP, 4 runs (102 atoms): 182 to 434 s each on 16 vCPUs (AMD EPYC).", "r²SCAN optical spectrum in VASP, 4 runs (102 atoms): 438 to 1,038 s each on 16 vCPUs (AMD EPYC, Intel Xeon)."]}